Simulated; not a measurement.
{"material": "amorphous Ca₀.₆Hf₀.₄O₁.₄ on InAs", "family": "amorphous insulators on silicon, germanium and other cubic channels", "design": {"channel": "InAs", "host": "Ca", "guest": "Hf", "share": 0.4, "nitrogen": 0}, "what": "one periodic stack of amorphous Ca₀.₆Hf₀.₄O₁.₄ and InAs(001), with two interfaces", "formula": "Ca39Hf26In48As40O103", "method": "A stack is periodic, with two abrupt interfaces on InAs(001), and has no native oxide, interlayer, hydrogen or fixed charge. Both of the channel's faces end in In. The insulator has just enough extra anions to take the electrons of the faces' cut bonds. The insulator was melted and quenched between the faces by the learned potential PET-MAD, with every mass set to 25 u, under restraints that keep the channel whole, its back bonds free of anions, the anions apart and the film unpolarised. Then r²SCAN relaxed it for up to about eight steps at one k-point, with the channel's inner planes held, and lined up the two sides by the potentials at their atoms. The insulator's edges are medians over 6 cells of the glass alone, which PET-MAD quenched and r²SCAN relaxed. They are from PBE0 with 1/ε∞ of exact exchange, in one snapshot of PET-MAD's zero-point and 300 K vibrations. The channel's edges are HSE06's at r²SCAN's lattice, with the valence edge raised as spin–orbit coupling raises r²SCAN's. The code is our DFT code, but for the channel's lattice and spin–orbit shift and the glass's ε∞, which are VASP's.", "check_against_measurements": {"summary": "This method failed its check, against internal photoemission from one group on 12 channels and photoemission from seven groups on silicon. Between channels, a change in the insulator's conduction edge over the channel's valence edge was 0.68 eV off (root mean square), where 0.5 was allowed and predicting no change gives 0.70. A change of insulator was 0.69 eV off for electrons, against 0.64, and 0.87 for holes, against 0.92. Without silica, both were about twice as far off as predicting no change. Against internal photoemission, the conduction edges of insulators other than silica lay 0.5 eV too low on silicon, on average, and 0.5 eV too high on germanium. Barriers for holes were 0.7 eV too high on average, and Al₂O₃'s and HfO₂'s on silicon 0.9 to 2.3 eV too high. Nine of the alloy channels weren't compared, SiGe among them. The channel's gap, which the barrier for electrons subtracts, is unchecked, as are the density, the permittivity and the bonds.", "properties": {}}, "caveats": ["The potential feels no long-range field, and it sets where the ions near the interface end up, and so the interface's dipole. Melting eight pairs again in r²SCAN moved their mean barriers by up to 0.7 eV, and the standard errors leave that out.", "A stack has a gap if r²SCAN gives it over 0.3 eV at its one k-point. The others are averaged in, and the mean is unsound if they are the majority.", "By our own rule, a cell is partly crystallised if its cations' strongest Bragg peak is over half a perfect crystal's. Glassy ones have 0.15 to 0.4 of it, and some lie between.", "The hybrid's gaps of these glasses can miss those of real films by about 2 eV either way. Silica's is 9.9 eV against a measured 8.9 (Afanas'ev and Stesmans, 2000)."], "this_stack": {"electron_barrier_ev": 3.501, "hole_barrier_ev": 2.223, "r2scan_gap_at_one_k_point_ev": 1.23}, "mean_of_all_stacks": {"electron_barrier_ev": 3.398, "hole_barrier_ev": 2.322, "percent_with_a_gap": 100.0}, "partly_crystallised": false, "strongest_bragg_peak_of_the_cations": 0.189, "mean_atom_of_the_channel_faces": {"bonds_to_insulator_anions": 2.25, "bonds_to_insulator_cations": 0.0, "bonds_along_the_face": 0.125, "share_with_under_four_bonds": 0.0}, "largest_force_left_ev_angstrom": 0.1, "quench_ps": 13.8, "structure_from_learned_potential": {"lattice_angstrom": [[12.219, 0.0, 0.0], [0.0, 12.219, 0.0], [0.0, 0.0, 34.392]], "sites_fractional": [["In", 0.004, 0.0182, 0.456], ["In", 0.2286, 0.2033, 0.4347], ["In", 0.027, 0.5107, 0.4372], ["In", 0.2332, 0.7209, 0.4416], ["In", 0.5436, 0.0366, 0.4542], ["In", 0.712, 0.2348, 0.4548], ["In", 0.5143, 0.5042, 0.4405], ["In", 0.7956, 0.8033, 0.4451], ["As", 0.1294, 0.3629, 0.3956], ["As", 0.3856, 0.1012, 0.3998], ["As", 0.1183, 0.8751, 0.4046], ["As", 0.3862, 0.6306, 0.3989], ["As", 0.6307, 0.369, 0.3991], ["As", 0.8734, 0.135, 0.4076], ["As", 0.636, 0.8914, 0.4034], ["As", 0.8797, 0.6359, 0.4022], ["In", 0.9924, 0.2449, 0.355], ["In", 0.2458, 0.9893, 0.3561], ["In", 0.0034, 0.755, 0.3551], ["In", 0.2556, 0.501, 0.3548], ["In", 0.4965, 0.2459, 0.356], ["In", 0.7593, 0.0099, 0.3564], ["In", 0.5105, 0.7615, 0.3559], ["In", 0.7535, 0.5033, 0.3562], ["As", 0.125, 0.125, 0.3109], ["As", 0.375, 0.375, 0.3109], ["As", 0.125, 0.625, 0.3109], ["As", 0.375, 0.875, 0.3109], ["As", 0.625, 0.125, 0.3109], ["As", 0.875, 0.375, 0.3109], ["As", 0.625, 0.625, 0.3109], ["As", 0.875, 0.875, 0.3109], ["In", 0.0, 0.0, 0.2665], ["In", 0.25, 0.25, 0.2665], ["In", 0.0, 0.5, 0.2665], ["In", 0.25, 0.75, 0.2665], ["In", 0.5, 0.0, 0.2665], ["In", 0.75, 0.25, 0.2665], ["In", 0.5, 0.5, 0.2665], ["In", 0.75, 0.75, 0.2665], ["As", 0.125, 0.375, 0.222], ["As", 0.375, 0.125, 0.222], ["As", 0.125, 0.875, 0.222], ["As", 0.375, 0.625, 0.222], ["As", 0.625, 0.375, 0.222], ["As", 0.875, 0.125, 0.222], ["As", 0.625, 0.875, 0.222], ["As", 0.875, 0.625, 0.222], ["In", 0.0, 0.25, 0.1776], ["In", 0.25, 0.0, 0.1776], ["In", 0.0, 0.75, 0.1776], ["In", 0.25, 0.5, 0.1776], ["In", 0.5, 0.25, 0.1776], ["In", 0.75, 0.0, 0.1776], ["In", 0.5, 0.75, 0.1776], ["In", 0.75, 0.5, 0.1776], ["As", 0.125, 0.125, 0.1332], ["As", 0.375, 0.375, 0.1332], ["As", 0.125, 0.625, 0.1332], ["As", 0.375, 0.875, 0.1332], ["As", 0.625, 0.125, 0.1332], ["As", 0.875, 0.375, 0.1332], ["As", 0.625, 0.625, 0.1332], ["As", 0.875, 0.875, 0.1332], ["In", 0.0041, 0.9954, 0.0921], ["In", 0.2524, 0.2502, 0.0914], ["In", 0.9998, 0.5027, 0.0865], ["In", 0.2589, 0.7403, 0.0872], ["In", 0.5057, 0.9972, 0.0874], ["In", 0.7488, 0.2512, 0.092], ["In", 0.4849, 0.5159, 0.0881], ["In", 0.7518, 0.7507, 0.0866], ["As", 0.1316, 0.3676, 0.0441], ["As", 0.3844, 0.1388, 0.0458], ["As", 0.1316, 0.8774, 0.0471], ["As", 0.3605, 0.6181, 0.0353], ["As", 0.6301, 0.3905, 0.0529], ["As", 0.8687, 0.1137, 0.0511], ["As", 0.6275, 0.8741, 0.0385], ["As", 0.8877, 0.6365, 0.0377], ["In", 0.0136, 0.2146, 0.0109], ["In", 0.2347, 0.0286, 0.0087], ["In", 0.0128, 0.7793, 0.9937], ["In", 0.2606, 0.429, 0.9855], ["In", 0.5026, 0.2862, 0.0064], ["In", 0.7861, 0.976, 0.9997], ["In", 0.5001, 0.7465, 0.9935], ["In", 0.7233, 0.5308, 0.0056], ["O", 0.51, 0.5158, 0.6079], ["O", 0.15, 0.9974, 0.8926], ["O", 0.9166, 0.8827, 0.4792], ["O", 0.8151, 0.7493, 0.5862], ["O", 0.1, 0.3809, 0.7303], ["O", 0.1496, 0.5379, 0.8636], ["Ca", 0.2247, 0.2846, 0.7796], ["Hf", 0.8355, 0.4555, 0.7778], ["Ca", 0.4685, 0.7519, 0.8838], ["Ca", 0.0823, 0.4496, 0.5823], ["O", 0.7471, 0.1687, 0.5737], ["O", 0.5431, 0.2001, 0.8835], ["O", 0.1539, 0.0911, 0.4747], ["Ca", 0.7165, 0.8966, 0.6214], ["Ca", 0.2893, 0.9463, 0.6176], ["O", 0.0863, 0.8465, 0.6382], ["Ca", 0.6551, 0.659, 0.6994], ["O", 0.5986, 0.7673, 0.6464], ["Hf", 0.9961, 0.5596, 0.8445], ["Ca", 0.4971, 0.1234, 0.7629], ["Ca", 0.2085, 0.192, 0.5358], ["Hf", 0.8795, 0.7842, 0.5343], ["Hf", 0.143, 0.4456, 0.6732], ["O", 0.9996, 0.2958, 0.665], ["Hf", 0.0644, 0.0373, 0.773], ["O", 0.196, 0.5586, 0.5436], ["O", 0.4921, 0.6295, 0.8348], ["Ca", 0.9626, 0.2504, 0.836], ["O", 0.7717, 0.1172, 0.8448], ["O", 0.1708, 0.9269, 0.8039], ["O", 0.6087, 0.2215, 0.7178], ["O", 0.2284, 0.5007, 0.6267], ["O", 0.9035, 0.3669, 0.5611], ["Ca", 0.8705, 0.7382, 0.7706], ["O", 0.8205, 0.5699, 0.8378], ["Ca", 0.831, 0.1705, 0.6424], ["Ca", 0.8085, 0.7466, 0.8811], ["O", 0.3465, 0.8903, 0.8574], ["O", 0.2782, 0.7629, 0.5873], ["Hf", 0.9464, 0.3073, 0.5112], ["O", 0.4474, 0.0498, 0.7078], ["O", 0.6235, 0.4206, 0.867], ["Ca", 0.6056, 0.8403, 0.7774], ["O", 0.9894, 0.4349, 0.8047], ["Hf", 0.5885, 0.8471, 0.5282], ["O", 0.9867, 0.0811, 0.624], ["Hf", 0.5484, 0.1266, 0.6711], ["O", 0.6975, 0.0122, 0.7754], ["O", 0.9234, 0.1426, 0.5096], ["O", 0.2259, 0.2968, 0.6604], ["O", 0.3065, 0.0409, 0.9537], ["O", 0.0179, 0.528, 0.6459], ["Ca", 0.682, 0.6309, 0.6031], ["Ca", 0.5543, 0.4918, 0.933], ["Hf", 0.4459, 0.2811, 0.5105], ["O", 0.766, 0.3243, 0.5049], ["O", 0.9455, 0.1647, 0.7767], ["O", 0.726, 0.8203, 0.8275], ["O", 0.1332, 0.1577, 0.7378], ["O", 0.0983, 0.0982, 0.9759], ["Ca", 0.195, 0.6894, 0.6466], ["Ca", 0.4783, 0.0938, 0.9305], ["O", 0.8745, 0.9452, 0.5562], ["O", 0.1035, 0.3581, 0.5121], ["O", 0.132, 0.76, 0.9513], ["O", 0.5668, 0.3164, 0.5504], ["O", 0.8745, 0.6373, 0.5079], ["O", 0.0657, 0.9393, 0.7256], ["O", 0.4209, 0.3966, 0.9698], ["O", 0.041, 0.7748, 0.5511], ["O", 0.8952, 0.5728, 0.7442], ["Ca", 0.4728, 0.8714, 0.686], ["Hf", 0.1925, 0.1401, 0.9242], ["O", 0.8781, 0.8864, 0.6647], ["O", 0.2549, 0.7907, 0.4967], ["Ca", 0.3701, 0.6317, 0.7212], ["O", 0.398, 0.1427, 0.5335], ["O", 0.9982, 0.6822, 0.8887], ["O", 0.6735, 0.5013, 0.7827], ["O", 0.1741, 0.5658, 0.4641], ["Hf", 0.192, 0.72, 0.543], ["O", 0.3745, 0.1018, 0.813], ["O", 0.9643, 0.4359, 0.8897], ["Hf", 0.1063, 0.1978, 0.6347], ["O", 0.4199, 0.4637, 0.4897], ["O", 0.6018, 0.2005, 0.9673], ["Ca", 0.3134, 0.7981, 0.7917], ["Ca", 0.7891, 0.4684, 0.8991], ["O", 0.6916, 0.051, 0.6615], ["Ca", 0.7846, 0.9631, 0.7141], ["O", 0.3401, 0.3607, 0.8306], ["Ca", 0.9166, 0.7123, 0.6418], ["O", 0.7283, 0.795, 0.7353], ["Hf", 0.0237, 0.9676, 0.6712], ["O", 0.7007, 0.0715, 0.4833], ["O", 0.7777, 0.2791, 0.9005], ["Ca", 0.2773, 0.8644, 0.9242], ["Hf", 0.6803, 0.2536, 0.8521], ["O", 0.9277, 0.3077, 0.9673], ["O", 0.4986, 0.2502, 0.6376], ["O", 0.6407, 0.5537, 0.4778], ["O", 0.9166, 0.1092, 0.7002], ["Hf", 0.8006, 0.9682, 0.8233], ["O", 0.2952, 0.291, 0.48], ["O", 0.6639, 0.6291, 0.8917], ["O", 0.9137, 0.4299, 0.4724], ["Ca", 0.8672, 0.4498, 0.6722], ["Hf", 0.7297, 0.337, 0.5697], ["O", 0.125, 0.2679, 0.5855], ["O", 0.5629, 0.2478, 0.8083], ["O", 0.718, 0.4198, 0.9584], ["O", 0.3178, 0.1509, 0.8851], ["Hf", 0.6373, 0.559, 0.8374], ["O", 0.3502, 0.7538, 0.6673], ["O", 0.2703, 0.6246, 0.7812], ["O", 0.9353, 0.9327, 0.7931], ["O", 0.1965, 0.2938, 0.9482], ["Ca", 0.5279, 0.5252, 0.5414], ["Hf", 0.4236, 0.231, 0.8438], ["Ca", 0.4437, 0.6919, 0.6155], ["O", 0.1809, 0.0615, 0.6569], ["Hf", 0.9932, 0.2466, 0.7248], ["O", 0.0198, 0.6826, 0.807], ["Ca", 0.1006, 0.5625, 0.7583], ["O", 0.7738, 0.5944, 0.657], ["O", 0.2105, 0.0089, 0.562], ["O", 0.8986, 0.882, 0.9689], ["O", 0.5393, 0.2119, 0.4683], ["O", 0.599, 0.615, 0.9783], ["O", 0.4564, 0.8309, 0.9438], ["O", 0.2961, 0.6776, 0.8992], ["O", 0.8513, 0.3422, 0.7337], ["Hf", 0.7882, 0.062, 0.5327], ["Ca", 0.3175, 0.5457, 0.8362], ["Ca", 0.0465, 0.9514, 0.5796], ["O", 0.0483, 0.2101, 0.9009], ["Ca", 0.5313, 0.1198, 0.5801], ["O", 0.5418, 0.7175, 0.5569], ["Hf", 0.247, 0.4449, 0.5031], ["O", 0.3764, 0.2629, 0.7475], ["Ca", 0.041, 0.8383, 0.8427], ["Ca", 0.2917, 0.1618, 0.7006], ["O", 0.4499, 0.7963, 0.7484], ["Hf", 0.7804, 0.5103, 0.4998], ["Ca", 0.7555, 0.195, 0.763], ["O", 0.7148, 0.5004, 0.5534], ["Hf", 0.2511, 0.0254, 0.8429], ["O", 0.8894, 0.9158, 0.872], ["Hf", 0.1469, 0.6301, 0.9138], ["Hf", 0.7574, 0.25, 0.9545], ["O", 0.1374, 0.1356, 0.8184], ["O", 0.7462, 0.347, 0.6273], ["O", 0.7248, 0.8046, 0.5027], ["O", 0.4804, 0.9257, 0.4954], ["Hf", 0.0441, 0.3543, 0.9295], ["O", 0.1342, 0.4997, 0.9495], ["O", 0.4686, 0.016, 0.6304], ["O", 0.7912, 0.3207, 0.8146], ["O", 0.1935, 0.5764, 0.7016], ["Ca", 0.5842, 0.4125, 0.6555], ["Ca", 0.2988, 0.9746, 0.5066], ["O", 0.6456, 0.9676, 0.5606], ["Ca", 0.5237, 0.3783, 0.7509], ["O", 0.3271, 0.3671, 0.5481], ["Ca", 0.9512, 0.0139, 0.9225], ["Ca", 0.3581, 0.3803, 0.6122], ["O", 0.522, 0.5157, 0.7066], ["O", 0.8089, 0.0944, 0.9563]]}, "structure_after_r2scan": {"lattice_angstrom": [[12.219, 0.0, 0.0], [0.0, 12.219, 0.0], [0.0, 0.0, 34.392]], "sites_fractional": [["In", 0.9887, 0.0156, 0.4588], ["In", 0.2162, 0.1954, 0.4342], ["In", 0.0149, 0.5032, 0.438], ["In", 0.2226, 0.7144, 0.4415], ["In", 0.5317, 0.0302, 0.454], ["In", 0.7004, 0.2279, 0.4546], ["In", 0.5029, 0.4976, 0.4406], ["In", 0.7862, 0.7937, 0.4453], ["As", 0.1223, 0.3597, 0.3957], ["As", 0.3782, 0.0981, 0.3993], ["As", 0.1115, 0.8724, 0.4051], ["As", 0.3795, 0.6283, 0.3991], ["As", 0.6236, 0.3647, 0.3992], ["As", 0.8668, 0.132, 0.4075], ["As", 0.6299, 0.8868, 0.4031], ["As", 0.8743, 0.6316, 0.4014], ["In", 0.9874, 0.2404, 0.3552], ["In", 0.2405, 0.984, 0.3563], ["In", 0.0005, 0.7517, 0.3555], ["In", 0.2514, 0.4971, 0.3557], ["In", 0.4918, 0.2421, 0.3563], ["In", 0.7556, 0.0056, 0.3571], ["In", 0.5071, 0.7581, 0.3564], ["In", 0.7489, 0.4984, 0.3569], ["As", 0.125, 0.125, 0.3109], ["As", 0.375, 0.375, 0.3109], ["As", 0.125, 0.625, 0.3109], ["As", 0.375, 0.875, 0.3109], ["As", 0.625, 0.125, 0.3109], ["As", 0.875, 0.375, 0.3109], ["As", 0.625, 0.625, 0.3109], ["As", 0.875, 0.875, 0.3109], ["In", 0.0, 0.0, 0.2665], ["In", 0.25, 0.25, 0.2665], ["In", 0.0, 0.5, 0.2665], ["In", 0.25, 0.75, 0.2665], ["In", 0.5, 0.0, 0.2665], ["In", 0.75, 0.25, 0.2665], ["In", 0.5, 0.5, 0.2665], ["In", 0.75, 0.75, 0.2665], ["As", 0.125, 0.375, 0.222], ["As", 0.375, 0.125, 0.222], ["As", 0.125, 0.875, 0.222], ["As", 0.375, 0.625, 0.222], ["As", 0.625, 0.375, 0.222], ["As", 0.875, 0.125, 0.222], ["As", 0.625, 0.875, 0.222], ["As", 0.875, 0.625, 0.222], ["In", 0.0, 0.25, 0.1776], ["In", 0.25, 0.0, 0.1776], ["In", 0.0, 0.75, 0.1776], ["In", 0.25, 0.5, 0.1776], ["In", 0.5, 0.25, 0.1776], ["In", 0.75, 0.0, 0.1776], ["In", 0.5, 0.75, 0.1776], ["In", 0.75, 0.5, 0.1776], ["As", 0.125, 0.125, 0.1332], ["As", 0.375, 0.375, 0.1332], ["As", 0.125, 0.625, 0.1332], ["As", 0.375, 0.875, 0.1332], ["As", 0.625, 0.125, 0.1332], ["As", 0.875, 0.375, 0.1332], ["As", 0.625, 0.625, 0.1332], ["As", 0.875, 0.875, 0.1332], ["In", 0.0027, 0.9969, 0.0912], ["In", 0.2493, 0.2528, 0.09], ["In", 0.9974, 0.5051, 0.0857], ["In", 0.2563, 0.7431, 0.0864], ["In", 0.5017, 0.0009, 0.0866], ["In", 0.7471, 0.2523, 0.0914], ["In", 0.4819, 0.5185, 0.0877], ["In", 0.7495, 0.7526, 0.0855], ["As", 0.1252, 0.3694, 0.0426], ["As", 0.3782, 0.1398, 0.0433], ["As", 0.1267, 0.8776, 0.045], ["As", 0.3562, 0.6191, 0.0346], ["As", 0.6245, 0.3895, 0.0524], ["As", 0.8646, 0.1139, 0.0503], ["As", 0.6221, 0.8769, 0.0379], ["As", 0.8839, 0.6376, 0.0362], ["In", 0.0032, 0.2188, 0.0086], ["In", 0.2249, 0.0309, 0.0058], ["In", 0.0059, 0.7834, 0.9906], ["In", 0.2466, 0.4265, 0.9817], ["In", 0.4933, 0.293, 0.0046], ["In", 0.7791, 0.9797, 0.9983], ["In", 0.4929, 0.751, 0.992], ["In", 0.7158, 0.5309, 0.0054], ["O", 0.491, 0.5091, 0.6076], ["O", 0.1277, 0.9992, 0.8907], ["O", 0.9076, 0.8729, 0.4781], ["O", 0.7981, 0.7393, 0.5861], ["O", 0.077, 0.3669, 0.7296], ["O", 0.1295, 0.5448, 0.8594], ["Ca", 0.199, 0.2711, 0.7771], ["Hf", 0.823, 0.4614, 0.7705], ["Ca", 0.4874, 0.7724, 0.8785], ["Ca", 0.0682, 0.437, 0.5818], ["O", 0.7324, 0.1604, 0.5725], ["O", 0.5181, 0.212, 0.8802], ["O", 0.1434, 0.0833, 0.4742], ["Ca", 0.6956, 0.886, 0.6226], ["Ca", 0.2734, 0.9359, 0.6181], ["O", 0.0537, 0.8275, 0.6402], ["Ca", 0.644, 0.6455, 0.7046], ["O", 0.5795, 0.7582, 0.6479], ["Hf", 0.972, 0.5723, 0.8436], ["Ca", 0.4772, 0.1054, 0.7625], ["Ca", 0.194, 0.1819, 0.5357], ["Hf", 0.8646, 0.7743, 0.5348], ["Hf", 0.1239, 0.4339, 0.6728], ["O", 0.9723, 0.2805, 0.663], ["Hf", 0.0304, 0.0315, 0.7732], ["O", 0.1805, 0.5495, 0.5428], ["O", 0.492, 0.6555, 0.8258], ["Ca", 0.9342, 0.2574, 0.835], ["O", 0.7435, 0.1284, 0.8396], ["O", 0.1428, 0.9253, 0.8026], ["O", 0.5835, 0.212, 0.717], ["O", 0.2103, 0.4858, 0.6263], ["O", 0.8867, 0.3649, 0.5596], ["Ca", 0.8945, 0.7614, 0.7534], ["O", 0.7995, 0.5933, 0.847], ["Ca", 0.8054, 0.1598, 0.6425], ["Ca", 0.7783, 0.7578, 0.8863], ["O", 0.3261, 0.8971, 0.8544], ["O", 0.2578, 0.7529, 0.5876], ["Hf", 0.9326, 0.299, 0.5112], ["O", 0.4227, 0.0407, 0.7062], ["O", 0.6053, 0.4316, 0.8635], ["Ca", 0.5833, 0.8117, 0.7816], ["O", 0.9626, 0.447, 0.8031], ["Hf", 0.5742, 0.838, 0.5274], ["O", 0.9578, 0.0637, 0.625], ["Hf", 0.5232, 0.1199, 0.6704], ["O", 0.6634, 0.0071, 0.7753], ["O", 0.909, 0.1332, 0.5081], ["O", 0.1989, 0.2802, 0.6585], ["O", 0.2923, 0.0426, 0.9502], ["O", 0.0012, 0.517, 0.6445], ["Ca", 0.6612, 0.6235, 0.604], ["Ca", 0.5391, 0.5075, 0.9324], ["Hf", 0.4317, 0.2724, 0.5094], ["O", 0.7525, 0.3163, 0.5045], ["O", 0.919, 0.168, 0.7757], ["O", 0.6591, 0.8495, 0.8427], ["O", 0.1029, 0.1391, 0.7346], ["O", 0.0852, 0.0992, 0.9745], ["Ca", 0.1744, 0.6775, 0.6466], ["Ca", 0.4593, 0.11, 0.9285], ["O", 0.8622, 0.9359, 0.5545], ["O", 0.0893, 0.3503, 0.5105], ["O", 0.1264, 0.7615, 0.9491], ["O", 0.5509, 0.3092, 0.5496], ["O", 0.8597, 0.6306, 0.5059], ["O", 0.0186, 0.9151, 0.7283], ["O", 0.409, 0.4005, 0.9676], ["O", 0.0256, 0.7649, 0.5505], ["O", 0.8923, 0.5739, 0.7367], ["Ca", 0.4545, 0.862, 0.687], ["Hf", 0.1733, 0.1401, 0.9218], ["O", 0.8484, 0.8704, 0.6676], ["O", 0.2429, 0.7812, 0.4969], ["Ca", 0.3519, 0.6275, 0.7216], ["O", 0.3846, 0.1323, 0.5314], ["O", 0.9871, 0.6926, 0.8875], ["O", 0.6761, 0.535, 0.7795], ["O", 0.1643, 0.5585, 0.4629], ["Hf", 0.1762, 0.7103, 0.5425], ["O", 0.3434, 0.1065, 0.8092], ["O", 0.9468, 0.4385, 0.8876], ["Hf", 0.0796, 0.1821, 0.6336], ["O", 0.4072, 0.4552, 0.4894], ["O", 0.5882, 0.2071, 0.9642], ["Ca", 0.2948, 0.7979, 0.7919], ["Ca", 0.7725, 0.4718, 0.8984], ["O", 0.6648, 0.0416, 0.6604], ["Ca", 0.751, 0.9593, 0.716], ["O", 0.3198, 0.3645, 0.8251], ["Ca", 0.8951, 0.6983, 0.6426], ["O", 0.7165, 0.7878, 0.7397], ["Hf", 0.9923, 0.9517, 0.6722], ["O", 0.6894, 0.0641, 0.4819], ["O", 0.7565, 0.2828, 0.8973], ["Ca", 0.2728, 0.8605, 0.9204], ["Hf", 0.6542, 0.2673, 0.849], ["O", 0.9141, 0.3114, 0.9655], ["O", 0.4807, 0.2451, 0.6363], ["O", 0.6302, 0.5467, 0.4771], ["O", 0.8869, 0.0972, 0.7008], ["Hf", 0.7599, 0.9721, 0.8253], ["O", 0.2823, 0.2837, 0.4788], ["O", 0.6273, 0.6398, 0.892], ["O", 0.9004, 0.4216, 0.4721], ["Ca", 0.8488, 0.4362, 0.6681], ["Hf", 0.7129, 0.3288, 0.5689], ["O", 0.0927, 0.2476, 0.5832], ["O", 0.5386, 0.2481, 0.8044], ["O", 0.7042, 0.4234, 0.9571], ["O", 0.2944, 0.1559, 0.8817], ["Hf", 0.6281, 0.5718, 0.8354], ["O", 0.328, 0.7492, 0.6668], ["O", 0.2531, 0.6253, 0.7803], ["O", 0.8977, 0.9356, 0.7943], ["O", 0.1812, 0.2944, 0.9458], ["Ca", 0.5117, 0.5178, 0.5418], ["Hf", 0.3978, 0.2335, 0.8401], ["Ca", 0.4249, 0.6849, 0.6161], ["O", 0.1536, 0.0433, 0.6552], ["Hf", 0.9667, 0.2365, 0.7231], ["O", 0.9948, 0.6885, 0.8039], ["Ca", 0.0866, 0.5545, 0.7588], ["O", 0.7484, 0.5792, 0.6573], ["O", 0.1943, 0.998, 0.5613], ["O", 0.8869, 0.8824, 0.9664], ["O", 0.5276, 0.2067, 0.4673], ["O", 0.5963, 0.6214, 0.9787], ["O", 0.4502, 0.8293, 0.9412], ["O", 0.285, 0.6751, 0.8947], ["O", 0.8275, 0.3406, 0.7297], ["Hf", 0.7727, 0.0518, 0.5324], ["Ca", 0.3039, 0.5519, 0.8357], ["Ca", 0.0313, 0.9388, 0.5811], ["O", 0.0298, 0.213, 0.8988], ["Ca", 0.5153, 0.1115, 0.5795], ["O", 0.526, 0.7107, 0.557], ["Hf", 0.2335, 0.4362, 0.5026], ["O", 0.347, 0.2506, 0.7431], ["Ca", 0.0104, 0.8419, 0.8425], ["Ca", 0.2642, 0.1443, 0.6992], ["O", 0.431, 0.7932, 0.7476], ["Hf", 0.7668, 0.5016, 0.5006], ["Ca", 0.7281, 0.1954, 0.7638], ["O", 0.6974, 0.4931, 0.5535], ["Hf", 0.2256, 0.0256, 0.8407], ["O", 0.8602, 0.9209, 0.8718], ["Hf", 0.1359, 0.6329, 0.9103], ["Hf", 0.7438, 0.2545, 0.9518], ["O", 0.1065, 0.1327, 0.8162], ["O", 0.7266, 0.3364, 0.6262], ["O", 0.7116, 0.7991, 0.502], ["O", 0.468, 0.9157, 0.4938], ["Hf", 0.0287, 0.3576, 0.9269], ["O", 0.122, 0.5007, 0.9456], ["O", 0.4451, 0.0111, 0.6283], ["O", 0.7642, 0.3341, 0.8106], ["O", 0.1783, 0.5624, 0.7013], ["Ca", 0.5686, 0.4085, 0.6557], ["Ca", 0.2862, 0.965, 0.5067], ["O", 0.6313, 0.9591, 0.5594], ["Ca", 0.4872, 0.3612, 0.7478], ["O", 0.3094, 0.356, 0.5477], ["Ca", 0.9359, 0.0162, 0.9204], ["Ca", 0.3446, 0.3706, 0.6119], ["O", 0.5015, 0.5072, 0.707], ["O", 0.7969, 0.0993, 0.955]]}, "definitions": "The barrier for holes is the channel's valence edge less the insulator's, and that for electrons is the insulator's conduction edge less the channel's. By our own rule, the glass's valence edge passes over one filled level for every 20 anions, which in oxides usually puts it 0.2 to 0.7 eV under the highest, and with nitrogen can put it further. Its conduction edge passes over up to as many empty levels that are spread over fewer than ten atoms.", "run_times": ["r²SCAN and HSE06 on the channel's crystal in our DFT code (8 atoms): 52 s on 16 vCPUs (AMD EPYC).", "melt, quench and vibrations of the glass with PET-MAD, 6 runs (108 atoms): 1,564 to 2,542 s each on 4 vCPUs (AMD EPYC).", "r²SCAN relaxation of the glass in our DFT code, 6 runs (108 atoms): 190 to 633 s each on 16 vCPUs (AMD EPYC, Intel Xeon).", "levels of the glass in our DFT code, once with HSE06 and twice with dielectric-dependent PBE0, 6 runs (108 atoms): 453 to 905 s each on 16 vCPUs (AMD EPYC, Intel Xeon).", "melt and quench of the insulator on the channel with PET-MAD, 10 runs (256 atoms): 740 to 1,369 s each on 16 vCPUs (AMD EPYC, Intel Xeon).", "r²SCAN relaxation of the stack in our DFT code, 10 runs (256 atoms): 409 to 1,221 s each on 16 vCPUs (AMD EPYC, Intel Xeon)."]}